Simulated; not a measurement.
{"formula": "Zn2SnSiAs4", "space_group": "I-4", "property": "band gap's change with temperature", "method": {"name": "the non-adiabatic theory of Allen, Heine and Cardona, with r²SCAN's electrons and harmonic phonons from displaced atoms in a supercell, and a learned potential's thermal expansion", "program": "VASP 6.6.1, with our DFT code for the Born charges, the electronic permittivity and the expansion's effect on the gap; UPET 0.3.1 for the learned potentials; phonopy 4.13.0 to test the phonons; and our own scripts for the force constants, the longest polar waves, Fröhlich's estimate and the expansion", "known_error": "In our tests on tetrahedral group IV, III–V and II–VI semiconductors, 12 slopes near 300 K were typically 12% off measurement, mostly too gentle, and 15 zero-point shifts 40% off (most against the values in Miglio et al., arXiv:2011.12765), mostly too large in size, but other crystals may err far more: in LiH the method missed nearly all of the gap's measured fall from 0 to 300 K."}, "notes": ["Each shift, and each change of the cell, is from the static crystal, whose atoms are at rest. A band edge's shift is positive upward in energy. The edges' wave vectors are the ground state's, and a real or warm crystal may order its valleys otherwise. Excitons, spin–orbit coupling and the phonons' anharmonicity are left out.", "The thermal expansion is by the quasi-harmonic approximation to first order, in the learned potential PET-OMAD, on a structure that the potential relaxed and DFT didn't. Its strains are put on the cell that is given, and DFT gives their effect on the gap.", "Such potentials' expansions are typically 10 to 20% off measurement, and sometimes far more, and they often err on which axis expands more.", "The phonons were calculated in one supercell, of 64 atoms and with one wave vector for its electrons, and interpolated to a mesh of 16×16×16, with a correction for longer polar waves.", "The real gap of some compounds of divalent Sn widens with warming. If this is such a crystal, even the slope's sign may be wrong. After our tests, and with our DFT code, this method gave PbTe +0.03 meV/K in all and −0.08 at a fixed lattice, against a measured +0.3 to +0.5 (quoted in arXiv:1809.02643).", "Fröhlich's binding, αħω, is what the field of the polar phonons alone would give a carrier at its band edge, and is only for comparison. Its mass is the square of the mean of √m over directions and over the edge's bands, a polar phonon's energy from the edge.", "The gap at 300 K is the ground state's gap without spin–orbit coupling plus the shift, so it has that gap's error."], "structure": {"cell": {"a": 5.733, "c": 11.356}, "sites": [["Zn", "2a", 0, 0, 0], ["Zn", "2c", 0, 0.5, 0.25], ["Sn", "2b", 0, 0, 0.5], ["Si", "2d", 0, 0.5, 0.75], ["As", "8g", 0.2297, 0.2454, 0.8672]], "relaxed_in": "r²SCAN", "starting_structure": "a calculated one from the Open Quantum Materials Database"}, "values": {"slope_at_300_K_meV_per_K": -0.37, "zero_point_shift_meV": -61, "shift_at_300_K_meV": -135, "change_from_0_to_300_K_meV": -74, "band_gap_at_300_K_in_r²SCAN_eV": 0.84, "by_vibrations_at_a_fixed_lattice": {"slope_at_300_K_meV_per_K": -0.26, "zero_point_shift_meV": -36, "shift_at_300_K_meV": -93}, "by_thermal_expansion": {"slope_at_300_K_meV_per_K": -0.11, "zero_point_shift_meV": -25, "shift_at_300_K_meV": -42}, "valence_edge_at_a_fixed_lattice": {"at": "Γ", "slope_at_300_K_meV_per_K": 0.13, "zero_point_shift_meV": 19, "shift_at_300_K_meV": 47}, "conduction_edge_at_a_fixed_lattice": {"at": "Γ", "slope_at_300_K_meV_per_K": -0.13, "zero_point_shift_meV": -17, "shift_at_300_K_meV": -46}, "frohlich_coupling": {"hole": 0.15, "electron": 0.067}, "frohlich_binding_meV": {"hole": 5, "electron": 2}, "frohlich_mass_m_e": {"hole": 0.34, "electron": 0.069}, "mean_electronic_permittivity": 12.1, "mean_static_permittivity": 14.1, "mean_polar_phonon_meV": 31, "mean_phonon_meV": 23, "rms_displacement_along_one_axis_pm": {"Si": {"0 K": 4.8, "300 K": 8.6}, "Zn": {"0 K": 4.8, "300 K": 10.7}, "As": {"0 K": 4.1, "300 K": 8.9}, "Sn": {"0 K": 3.8, "300 K": 9.1}}, "volume_change_in_a_learned_potential_percent": {"0 K": 0.42, "300 K": 0.7}, "axes_change_at_300_K_in_a_learned_potential_percent": {"a": 0.25, "c": 0.21}}, "ground_state": {"method": "r²SCAN", "program": "our DFT code", "energy_above_hull_meV_per_atom": 7, "band_gap_eV": 0.98, "band_gap_with_spin_orbit_eV": 0.88, "magnetic_order": "none"}, "notes_on_the_results": {"notes": ["A second learned potential, PET-MAD, gives its own expansion, likewise of a structure that it relaxed, which moves the gap by −27 meV at 0 K and −52 meV at 300 K, with a slope of −0.138 meV/K.", "Halving that mesh moves the shifts at 0 and 300 K by 3 and 1 meV, and the slope by 0.01 meV/K.", "In VASP's runs for the vibrations, the gap between the wave vectors of the ground state's edges is 0.97 eV before any shift.", "The remaining notes are on the crystal's structure and ground state.", "At its size, the gap in r²SCAN is typically 20 to 40% too narrow, by our tests, and can be under half the real one."]}, "run_times": {"this_property": ["Our DFT code, r²SCAN single point, 8 runs (8 atoms): from 7 s (128 k-points) to 14 s (200 k-points) on 4 vCPUs (AMD EPYC), summing to 99 s.", "Our DFT code, r²SCAN DFPT permittivity and Born charges with their ground state (8 atoms, 128 k-points, further k-points of its own for the field's response): 65 s on 16 vCPUs (AMD EPYC).", "The learned potential PET-OMAD, relaxation, and quasi-harmonic phonons in supercells (8-atom unit cell): 96 s on 4 vCPUs (Intel Xeon).", "Our DFT code, r²SCAN single point with band energies, 7 runs (8 atoms, 128 k-points, bands at 44 k-points): 14 to 16 s each on 4 vCPUs (AMD EPYC), summing to 1.8 min.", "The learned potential PET-MAD, relaxation, and quasi-harmonic phonons in supercells (8-atom unit cell): 2.7 min on 4 vCPUs (AMD EPYC).", "Our DFT code, r²SCAN single point with band energies, 3 runs (8 atoms, 128 k-points, bands at 5 k-points): 7 to 8 s each on 4 vCPUs (AMD EPYC), summing to 23 s."]}}